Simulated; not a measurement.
{"formula": "MnV2SbO8", "space_group": "Cmmm", "property": "Bader charges", "method": {"name": "r²SCAN+U (U = 1.7 eV on Mn and 1 eV on V), with Bader's analysis of the density", "program": "our DFT code", "known_error": "In our tests on over 100 crystals, our DFT code's and VASP's mean charges of an element differed by 0.01 e in the median, and by about 0.3 e at most, in perchlorates, where our DFT code's match a calculation with all the electrons."}, "notes": ["Sites are numbered by element in the order of the structure's list, and are given only where an element's atoms differ by 0.05 e or more.", "A Bader charge is not an oxidation state: in a salt it's usually smaller, and in an alloy it also counts how the atoms share the space.", "Our own script averages the atoms' charges, and gives any maximum of the density on a bond between two like atoms of a non-metal or metalloid to those atoms.", "The values leave out spin–orbit coupling.", "The remaining notes are on the crystal's structure and ground state.", "In our tests on oxides, the gap in r²SCAN with a U missed measured ones by 0.5 eV on average, and was about as often too wide as too narrow.", "r²SCAN+U can choose the wrong magnetic order, or give one to a crystal that really has none."], "caution": "The crystal's structure or ground state is in some doubt; see the notes after the results.", "structure": {"cell": {"a": 6.335, "b": 6.369, "c": 6.142}, "sites": [["Mn", "2a", 0, 0, 0], ["V", "4l", 0, 0.5, 0.2427], ["Sb", "2d", 0, 0, 0.5], ["O", "4g", 0.3055, 0, 0], ["O", "4h", 0.3073, 0, 0.5], ["O", "8n", 0, 0.205, 0.2558]], "relaxed_in": "r²SCAN+U (U = 1.7 eV on Mn and 1 eV on V)", "starting_structure": "a calculated one from the Alexandria database"}, "values": {"mean_charges_e": {"Mn": 1.9, "V": 2.25, "Sb": 3.12, "O": -1.19}, "charges_of_unlike_sites_e": {"O1": -1.12, "O2": -1.23, "O3": -1.21}, "mean_basin_volumes_Å3": {"Mn": 7.7, "V": 7.0, "Sb": 8.7, "O": 11.7}}, "ground_state": {"method": "r²SCAN+U", "program": "our DFT code", "energy_above_hull_meV_per_atom": 22, "magnetic_order": "ferromagnetic"}, "notes_on_the_results": {"notes": ["The remaining notes are on the crystal's structure and ground state.", "The gap depends on the magnetic order: on the k-points of the final runs in r²SCAN+U, an order with opposed spins at +6.7 meV per Mn or V atom has a gap about 0.5 eV wider than the given order's."]}, "run_times": {"this_property": ["Our DFT code, r²SCAN+U single point with Bader charges (12 atoms, 288 k-points, spin-polarised): 58 s on 4 vCPUs (AMD EPYC)."]}}